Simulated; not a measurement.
{"formula": "KH2PO2", "space_group": "C2/c", "property": "infrared spectrum", "method": {"name": "r²SCAN, from the harmonic vibrations at Γ and the Born charges", "program": "dft", "known_error": "In our tests of r²SCAN on 200 measured infrared and Raman lines of 41 crystals, half of the frequencies were within 1.6% and nine in ten within 7%, soft ones worst, but no intensity was compared with a measurement."}, "notes": ["By symmetry, the optical modes are 8Ag + 10Bg, seen in Raman spectra alone; and 7Au + 8Bu, seen in infrared spectra alone.", "Only a few kinds of bond are examined in naming a mode's motion, so it may also stretch others.", "The lines are at their harmonic, transverse frequencies. Stability away from Γ wasn't calculated. Intensities are areas, averaged over directions and for a mole of the formula as it's written. A relative one has the largest as 100, and is null where symmetry forbids the line. Brackets give the direction of the field that is absorbed. Only the main shares of the kinetic energy are given.", "The remaining notes are on the crystal's structure and ground state.", "The gap in r²SCAN is typically 20 to 30% too narrow, by our tests."], "structure": {"cell": {"a": 7.325, "b": 7.235, "c": 7.164, "beta": 117.08}, "sites": [["K", "4e", 0, 0.1428, 0.25], ["H", "8f", 0.1331, 0.4457, 0.9064], ["P", "4e", 0, 0.6781, 0.25], ["O", "8f", 0.1216, 0.2143, 0.6643]], "relaxed_in": "r²SCAN", "starting_structure": "a measured one from the Crystallography Open Database"}, "values": {"infrared_active_lines": 15, "strongest_line_cm-1": 1185, "its_intensity_km_per_mol": 599, "total_intensity_km_per_mol": 1856, "highest_polar_longitudinal_frequency_cm-1": 2376, "lines": [{"frequency_cm-1": 66, "symmetry": "Ag", "relative_intensity": null, "raman_active": true, "kinetic_energy": "O 36%, K 32%, P 30%", "motion": "shifts H₂PO₂ groups"}, {"frequency_cm-1": 71, "symmetry": "Bg", "relative_intensity": null, "raman_active": true, "kinetic_energy": "O 34%, P 33%, K 31%", "motion": "shifts H₂PO₂ groups"}, {"frequency_cm-1": 90, "symmetry": "Bg", "relative_intensity": null, "raman_active": true, "kinetic_energy": "P 48%, K 27%, O 17%", "motion": "shifts H₂PO₂ groups"}, {"frequency_cm-1": 114, "symmetry": "Bg", "relative_intensity": null, "raman_active": true, "kinetic_energy": "O 68%, H 19%", "motion": "turns H₂PO₂ groups"}, {"frequency_cm-1": 114, "symmetry": "Bu (⊥ b)", "relative_intensity": 0, "raman_active": false, "kinetic_energy": "O 66%, P 15%", "motion": "turns H₂PO₂ groups"}, {"frequency_cm-1": 123, "symmetry": "Bg", "relative_intensity": null, "raman_active": true, "kinetic_energy": "O 34%, P 27%, K 22%", "motion": "turns H₂PO₂ groups"}, {"frequency_cm-1": 125, "symmetry": "Ag", "relative_intensity": null, "raman_active": true, "kinetic_energy": "O 67%, K 29%", "motion": "turns H₂PO₂ groups"}, {"frequency_cm-1": 129, "symmetry": "Bu (⊥ b)", "relative_intensity": 0, "raman_active": false, "kinetic_energy": "P 40%, K 34%, H 18%"}, {"frequency_cm-1": 137, "symmetry": "Au (∥ b)", "relative_intensity": 8, "raman_active": false, "kinetic_energy": "K 53%, O 31%"}, {"frequency_cm-1": 142, "symmetry": "Ag", "relative_intensity": null, "raman_active": true, "kinetic_energy": "O 42%, K 39%, P 17%"}, {"frequency_cm-1": 165, "symmetry": "Bg", "relative_intensity": null, "raman_active": true, "kinetic_energy": "K 70%, O 18%"}, {"frequency_cm-1": 166, "symmetry": "Bu (⊥ b)", "relative_intensity": 13, "raman_active": false, "kinetic_energy": "K 55%, O 35%"}, {"frequency_cm-1": 168, "symmetry": "Bg", "relative_intensity": null, "raman_active": true, "kinetic_energy": "O 52%, K 42%"}, {"frequency_cm-1": 171, "symmetry": "Au (∥ b)", "relative_intensity": 2, "raman_active": false, "kinetic_energy": "O 84%", "motion": "turns H₂PO₂ groups"}, {"frequency_cm-1": 183, "symmetry": "Bu (⊥ b)", "relative_intensity": 18, "raman_active": false, "kinetic_energy": "O 56%, K 24%, H 17%", "motion": "turns H₂PO₂ groups"}, {"frequency_cm-1": 469, "symmetry": "Ag", "relative_intensity": null, "raman_active": true, "kinetic_energy": "O 73%, P 25%", "motion": "bends H₂PO₂ groups"}, {"frequency_cm-1": 472, "symmetry": "Au (∥ b)", "relative_intensity": 11, "raman_active": false, "kinetic_energy": "O 72%, P 26%", "motion": "bends H₂PO₂ groups"}, {"frequency_cm-1": 796, "symmetry": "Bu (⊥ b)", "relative_intensity": 24, "raman_active": false, "kinetic_energy": "H 66%, P 22%", "motion": "bends H₂PO₂ groups"}, {"frequency_cm-1": 816, "symmetry": "Bg", "relative_intensity": null, "raman_active": true, "kinetic_energy": "H 61%, P 23%, O 16%", "motion": "bends H₂PO₂ groups"}, {"frequency_cm-1": 905, "symmetry": "Au (∥ b)", "relative_intensity": 0, "raman_active": false, "kinetic_energy": "H 95%", "motion": "bends H₂PO₂ groups"}, {"frequency_cm-1": 908, "symmetry": "Ag", "relative_intensity": null, "raman_active": true, "kinetic_energy": "H 95%", "motion": "bends H₂PO₂ groups"}, {"frequency_cm-1": 1047, "symmetry": "Ag", "relative_intensity": null, "raman_active": true, "kinetic_energy": "O 78%, P 20%", "motion": "stretches P–O symmetrically"}, {"frequency_cm-1": 1048, "symmetry": "Au (∥ b)", "relative_intensity": 29, "raman_active": false, "kinetic_energy": "O 77%, P 20%", "motion": "stretches P–O symmetrically"}, {"frequency_cm-1": 1073, "symmetry": "Bu (⊥ b)", "relative_intensity": 8, "raman_active": false, "kinetic_energy": "H 91%", "motion": "bends H₂PO₂ groups"}, {"frequency_cm-1": 1075, "symmetry": "Bg", "relative_intensity": null, "raman_active": true, "kinetic_energy": "H 91%", "motion": "bends H₂PO₂ groups"}, {"frequency_cm-1": 1169, "symmetry": "Ag", "relative_intensity": null, "raman_active": true, "kinetic_energy": "H 95%", "motion": "bends H₂PO₂ groups"}, {"frequency_cm-1": 1176, "symmetry": "Au (∥ b)", "relative_intensity": 15, "raman_active": false, "kinetic_energy": "H 94%", "motion": "bends H₂PO₂ groups"}, {"frequency_cm-1": 1185, "symmetry": "Bu (⊥ b)", "relative_intensity": 100, "raman_active": false, "kinetic_energy": "O 54%, P 45%", "motion": "stretches P–O antisymmetrically"}, {"frequency_cm-1": 1187, "symmetry": "Bg", "relative_intensity": null, "raman_active": true, "kinetic_energy": "O 55%, P 45%", "motion": "stretches P–O antisymmetrically"}, {"frequency_cm-1": 2342, "symmetry": "Bu (⊥ b)", "relative_intensity": 51, "raman_active": false, "kinetic_energy": "H 96%", "motion": "stretches P–H antisymmetrically"}, {"frequency_cm-1": 2353, "symmetry": "Bg", "relative_intensity": null, "raman_active": true, "kinetic_energy": "H 96%", "motion": "stretches P–H antisymmetrically"}, {"frequency_cm-1": 2366, "symmetry": "Au (∥ b)", "relative_intensity": 31, "raman_active": false, "kinetic_energy": "H 98%", "motion": "stretches P–H symmetrically"}, {"frequency_cm-1": 2366, "symmetry": "Ag", "relative_intensity": null, "raman_active": true, "kinetic_energy": "H 98%", "motion": "stretches P–H symmetrically"}]}, "ground_state": {"method": "r²SCAN", "program": "dft", "energy_above_hull_meV_per_atom": 35, "magnetic_order": "none"}, "notes_on_the_results": {"notes": ["The Born charges, as means over directions and each element's atoms, are 1.20 for K, −0.28 for H, 2.12 for P and −1.38 for O. A line's dipole needn't follow from the mean Born charges, since their principal values run from 1.71 to 2.65 for P and from −1.98 to −1.07 for O."]}, "run_times": {"this_property": ["r²SCAN DFPT Γ-point phonons, permittivity and Born charges with their ground state (12 atoms, 75 k-points, further k-points of its own for the field's response): 32 s on 16 vCPUs (Intel Xeon)."]}}